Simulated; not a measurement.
{"formula": "SrMgGa2Al2", "space_group": "P-3m1", "property": "orbital make-up of the electronic states", "method": {"name": "r²SCAN, with Löwdin's projections of the states", "program": "our DFT code", "known_error": "In our tests on 61 crystals, our DFT code and VASP agreed within 0.05 eV on a centre and 1 point on a share nine times in ten, but another choice of orbitals often changes a share by 10 to 60% of itself, and typically moves a centre by 0.1 eV, or by 0.3 for an early metal's d and 0.7 for a metal's p."}, "notes": ["Our DFT code projects the states on free atoms' orbitals, made orthogonal by Löwdin's method, and our own script averages over energy, so counts and shares are approximate.", "A shell's centre is the mean energy of the middle 80% of its filled states, over all its element's atoms, and its marks are the means around their 10% and 90% points. Its count includes its share of the bonds, so a formally empty shell has one too.", "Energies are from the Fermi level, and states are counted down to −17 eV. A shell may have gaps between its marks, so its centre is a mean and needn't be a level. Weight in a distant band can pull a mark far out, and the centre too.", "Densities of states are of both spins, and are converged to about 5%, except beside narrow peaks and in dips. Those at the Fermi level are averaged over about 0.1 eV, so beside a steep edge they take in its tail.", "The rest of the states lies in shells that aren't named, such as most elements' outer s, or in no orbital, as between the atoms. Most metals' empty p shells aren't projected on, so their neighbours' counts and shares take in part of that weight.", "The empty d shell of Sr is projected on for the shares, and not for the counts.", "The d shell of Sr is wide enough to take in part of the neighbours' states, so its weight at the Fermi level can be too high."], "values": {"filled_shells": {"Ga 4s": {"electrons_per_atom": 1.2, "centre_eV": -6.41, "lower_mark_eV": -9.1, "upper_mark_eV": -1.9}, "Ga 4p": {"electrons_per_atom": 2.7, "centre_eV": -2.78, "lower_mark_eV": -6.4, "upper_mark_eV": -0.5}, "Al 3p": {"electrons_per_atom": 2.3, "centre_eV": -3.32, "lower_mark_eV": -7.8, "upper_mark_eV": -0.7}}, "states_at_the_fermi_level_per_eV_per_atom": 0.45, "mean_states_per_eV_per_atom_in_ranges_from_the_fermi_level": {"−1.5 to 0 eV": 0.4, "−0.3 to 0 eV": 0.46, "0 to 0.3 eV": 0.4, "0 to 1.5 eV": 0.35}, "shares_at_the_fermi_level_percent": {"Ga 4p": 37, "Sr 4d": 21, "Al 3p": 20, "Ga 4s": 5, "the rest": 16}, "states_at_the_fermi_level_per_eV_per_atom_of_its_element": {"Sr 4d": 0.57, "Ga 4s": 0.067, "Ga 4p": 0.5, "Al 3p": 0.27}}, "structure": {"cell": {"a": 4.524, "c": 7.309}, "sites": [["Sr", "1a", 0, 0, 0], ["Mg", "1b", 0, 0, 0.5], ["Ga", "2d", "1/3", "2/3", 0.2923], ["Al", "2d", "1/3", "2/3", 0.6854]], "relaxed_in": "r²SCAN", "starting_structure": "a calculated one from the Alexandria database"}, "ground_state": {"method": "r²SCAN", "program": "our DFT code", "energy_above_hull_meV_per_atom": 81, "magnetic_order": "none"}, "notes_on_the_results": {"notes": ["Within 1.5 eV of the Fermi level the density of states, per eV and atom and averaged over about 0.1 eV, is highest (0.54) at +1.45 eV. Within 1.5 eV of the Fermi level it is lowest (0.23) at +0.55 eV."]}, "run_times": {"this_property": ["Our DFT code, r²SCAN single point with density of states, 2 runs (6 atoms, 405 k-points, 2,601-point k-mesh for the density of states): 10 s each on 16 vCPUs (AMD EPYC).", "Of these, the runs added for the analysis of the shells (methods run: r²SCAN) used 2.7 vCPU-minutes.", "Of these, the runs added for the analysis of the Fermi level (methods run: r²SCAN) used 2.7 vCPU-minutes.", "A calculation may also rest on runs that weren't added for it."]}}